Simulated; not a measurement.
{"formula": "KZnBe3F9", "space_group": "P-6c2", "property": "second-order optical susceptibility", "method": {"name": "r²SCAN perturbation theory to third order, for the electrons at low frequency with the ions held", "program": "The DFT code, with our own scripts for the figures over directions", "known_error": "In our tests on 17 crystals with gaps over 1.5 eV in r²SCAN, a main entry was typically 15% from the one measured with infrared light and at worst 3 times it, in NaNO₂, and small entries were far rougher."}, "notes": ["The response has local fields but no excitons, and keeps r²SCAN's own gap, which is about 7.0 eV on its k-mesh, though a mesh can miss the band edges.", "d is half of χ⁽²⁾, in Voigt's notation with x along a and z along c. Symmetry, and Kleinman's at low frequency, gives the entries that aren't listed, and all change sign in the inverted crystal.", "A powder's d is Kurtz and Perry's root mean square over orientations, which ignores phase matching. The largest d is a size, without its sign.", "Miller's ratio is the powder's d over the cube of the mean linear susceptibility.", "A direction in square brackets is a lattice vector's.", "The remaining notes are on the crystal's structure and ground state.", "The gap of a halide in r²SCAN is typically 25 to 35% too narrow, by our tests."], "values": {"powder_d_pm_per_V": 0.04, "largest_d_with_pump_and_harmonic_polarised_alike_pm_per_V": 0.06, "light_polarised_for_that_d": "along [1 −1 0]", "d_pm_per_V": {"d22": 0.06}, "refractive_indices_for_light_polarised": {"across c": 1.365, "along c": 1.36}, "miller_ratio_pm_per_V": 0.068}, "structure": {"cell": {"a": 6.566, "c": 9.635}, "sites": [["K", "2a", 0, 0, 0], ["Zn", "2c", "1/3", "2/3", 0], ["Be", "6k", 0.4475, 0.0555, 0.25], ["F", "6k", 0.4237, 0.2833, 0.25], ["F", "12l", 0.0822, 0.4094, 0.1182]], "relaxed_in": "r²SCAN", "starting_structure": "a measured one from the Crystallography Open Database"}, "ground_state": {"method": "r²SCAN", "program": "dft", "energy_above_hull_meV_per_atom": 0, "magnetic_order": "none"}, "run_times": {"this_property": ["r²SCAN DFPT Raman tensors and χ⁽²⁾ with their ground state (28 atoms, 18 k-points, further k-points of its own for the field's response): 44 s on 16 vCPUs (AMD EPYC)."]}}